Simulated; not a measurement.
{"material": "amorphous Si₆₉Al₁₃Zr₁₂B₆ oxynitride with 39% N", "family": "silicate glasses and oxynitrides", "design": {"base": "Si", "second": "Zr", "second_percent": 12, "third": "Al", "third_percent": 13, "fourth": "B", "fourth_percent": 6, "nitrogen": 39}, "nominal_atomic_percent": {"Al": 5.01, "B": 2.31, "N": 23.97, "O": 37.49, "Si": 26.6, "Zr": 4.63}, "method": "The learned potential PET-MAD-S 1.6 cooled 6 melts of about 100 atoms (starting temperature 4000 to 4300 K) at 110 to 120 K/ps, with its pressure corrected to DFT's, to 45% of their starting temperature, and then to 300 K in a few ps. r²SCAN+rVV10 then relaxed each glass's atoms and volume at 0 K. Springs kept the hot anions from pairing. So fast a quench leaves more disorder than a real glass has, and the composition may really crystallise or unmix. VASP then calculated the cells in r²SCAN+rVV10 at one k-point, without spin. A cell counts as relaxed if no force is over 0.15 eV/Å. A learned potential proposes how the ions follow a strain or a field, and directions in which it slides are pinned. That can leave one cell's modulus a fifth too high. The moduli are Voigt's averages, an upper bound. Neighbours are counted within 1.32 times the cation's usual distance to its three nearest anions, and their means are over the cations. The mean bond length averages each kind of bond's median. The formation energy is from the elements' crystals and molecules, whose runs had their own cutoff and k-meshes, with no correction. The electrons' responses are plain r²SCAN's. The spectrum is of independent electrons on a finer mesh, with the empty bands raised by HSE06's shift. Tauc's line is fitted where α is 30,000 to 200,000 per cm, and no gap is given where it ends well below the cells' lowest transitions. The index is at 633 nm, from ε∞ in a finite field, with that spectrum's dispersion.", "check_against_measurements": {"summary": "Against measurements on dense films and bulk glasses of oxides and oxynitrides, this method's mean error, and its root-mean-square error in a change, were: density 1% low and 5% (45 cases); Young's modulus 18% low and 21% (29 cases); index 1% high and 3% (34 cases); dielectric constant κ 3% low and 37% (76 cases); Tauc gap 13% low and 23% (31 cases, and 1 with no value). Over amorphous materials of all sorts, they were 1% high and 2% for 50 bond lengths, and 1% high and 13% for 53 coordination numbers. No formation energy or thermal conductivity was compared.", "properties": {"density": {"bar": "met", "least_change_taken_as_resolved": "12%"}, "Young's modulus": {"bar": "missed, with an error in a change of 21% (23% among films), against a bar of 11% and 64% for predicting no change", "least_change_taken_as_resolved": "26%"}, "refractive index": {"bar": "missed, with an error in a change of 4.1% among films, against a bar of 3.5% and 19% for predicting no change", "least_change_taken_as_resolved": "7%"}, "dielectric constant κ": {"bar": "missed, with an error in a change of 37% (45% among films), against a bar of 15% and 90% for predicting no change", "least_change_taken_as_resolved": "45%"}, "Tauc gap": {"bar": "missed, with an error in a change of 23%, against a bar of 9% and 39% for predicting no change", "least_change_taken_as_resolved": "26%"}, "mean bond length": {"bar": "missed, with an error in a change of 2.7% among films, against a bar of 2% and 22% for predicting no change", "least_change_taken_as_resolved": "4%"}, "mean coordination number": {"bar": "missed, with an error in a change of 13% (15% among films), against a bar of 10% and 69% for predicting no change", "least_change_taken_as_resolved": "17%"}}}, "density_g_per_cm3": {"mean": 3.071, "standard_error": 0.036, "cells": 6}, "youngs_modulus_gpa": {"mean": 131.744, "standard_error": 5.45, "cells": 6}, "refractive_index": {"mean": 1.821, "standard_error": 0.012, "cells": 4}, "static_dielectric_constant": {"mean": 7.653, "standard_error": 0.245, "cells": 4}, "tauc_gap_ev": {"mean": 3.904, "standard_error": 0.162, "cells": 4}, "mean_coordination": {"mean": 4.19, "standard_error": 0.02, "cells": 6}, "mean_bond_length_angstrom": {"mean": 1.766, "standard_error": 0.005, "cells": 6}, "formation_energy_ev_per_atom": {"mean": -2.219, "standard_error": 0.006, "cells": 6}, "reuss_lower_bound_on_youngs_modulus_gpa": 123.245, "neighbours": {"Al": {"N": {"number": 1.833, "median_distance_angstrom": 1.89}, "O": {"number": 2.367, "median_distance_angstrom": 1.807}}, "B": {"N": {"number": 1.5, "median_distance_angstrom": 1.456}, "O": {"number": 1.571, "median_distance_angstrom": 1.384}}, "N": {"Al": {"number": 0.382, "median_distance_angstrom": 1.89}, "B": {"number": 0.146, "median_distance_angstrom": 1.456}, "Si": {"number": 2.111, "median_distance_angstrom": 1.718}, "Zr": {"number": 0.458, "median_distance_angstrom": 2.175}}, "O": {"Al": {"number": 0.314, "median_distance_angstrom": 1.807}, "B": {"number": 0.097, "median_distance_angstrom": 1.384}, "Si": {"number": 1.491, "median_distance_angstrom": 1.635}, "Zr": {"number": 0.425, "median_distance_angstrom": 2.147}}, "Si": {"N": {"number": 1.9, "median_distance_angstrom": 1.718}, "O": {"number": 2.106, "median_distance_angstrom": 1.635}}, "Zr": {"N": {"number": 2.357, "median_distance_angstrom": 2.175}, "O": {"number": 3.429, "median_distance_angstrom": 2.147}}}, "spectrum": {"note": "Near and below the gap it includes the defect states that so fast a quench leaves.", "photon_energy_ev": [2.9, 3.4, 3.9, 4.4, 4.9, 5.4, 5.9, 6.4, 6.9], "epsilon_2": [0.0, 0.0, 0.024, 0.095, 0.289, 0.564, 0.842, 1.111, 1.396]}, "notes_on_the_results": {"remarks": ["HSE06's highest filled and lowest empty levels at Γ, which may be a defect's, lie 4.15, 3.86, 4.05, 3.57 eV apart in the cells. It puts the six levels on each side of the gap 1.01 eV further apart, on average, than r²SCAN does.", "Tauc's line is fitted to the cells' mean r²SCAN spectrum of independent electrons, raised by that much, where α is 30,000 to 200,000 cm⁻¹. α first reaches 10,000 cm⁻¹ at 4.40 eV and 100,000 cm⁻¹ at 5.75 eV.", "The cells' own indices are 1.793, 1.836, 1.809, 1.846, and those cells' mean density is 3.052 g/cm³."]}, "run_times": ["melt and quench on the learned potential PET-MAD-S 1.6 (with VASP's single points, to correct its pressure), 6 runs (96 to 104 atoms): 5,378 to 7,212 s each on 4 vCPUs (AMD EPYC).", "r²SCAN+rVV10 relaxation in VASP, 6 runs (96 to 104 atoms): 234 to 407 s each on 16 vCPUs (AMD EPYC, Intel Xeon).", "r²SCAN response to a field in VASP, 4 runs (96 to 104 atoms): 1,130 to 2,031 s each on 16 vCPUs (AMD EPYC, Intel Xeon).", "r²SCAN+rVV10 force constants in VASP, 4 runs (96 to 104 atoms): 490 to 779 s each on 16 vCPUs (AMD EPYC, Intel Xeon).", "r²SCAN+rVV10 elastic constants in VASP, 6 runs (96 to 104 atoms): 561 to 975 s each on 16 vCPUs (AMD EPYC, Intel Xeon).", "HSE06 levels in VASP, 4 runs (96 to 104 atoms): 82 to 185 s each on 16 vCPUs (AMD EPYC, Intel Xeon).", "r²SCAN optical spectrum in VASP, 4 runs (96 to 104 atoms): 423 to 619 s each on 16 vCPUs (AMD EPYC, Intel Xeon)."]}